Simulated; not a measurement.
{"formula": "Ag3RhF8", "space_group": "C222", "property": "band gap", "method": {"name": "HSE06, without phonons or spin–orbit coupling", "program": "dft", "known_error": "We have no test on such magnets, and in our tests on 44 magnetic insulators of 3d metals HSE06 missed the measured gap by 0.7 eV on average."}, "notes": ["Whether the gap is direct is judged in the zone of the magnetic cell, which is twice as large as the crystal's primitive cell and folds its bands.", "The remaining notes are on the crystal's structure and ground state.", "Without a U, r²SCAN can turn an insulating oxide or halide with moments into a metal.", "r²SCAN can give a metal moments that are too large, or that the real one lacks, and can choose the wrong order."], "caution": "The crystal's structure or ground state is in some doubt; see the notes after the results.", "structure": {"cell": {"a": 5.537, "b": 10.596, "c": 6.777}, "sites": [["Ag", "2a", 0, 0, 0], ["Ag", "4k", 0.25, 0.25, 0.7527], ["Rh", "2d", 0, 0, 0.5], ["F", "4g", 0, 0.1983, 0], ["F", "4h", 0, 0.1849, 0.5], ["F", "8l", 0.2356, 0.0053, 0.7112]], "relaxed_in": "r²SCAN", "starting_structure": "a calculated one from the Alexandria database"}, "values": {"band_gap_eV": 0.41, "gap_type": "direct", "least_direct_gap_eV": 0.41, "sizes_of_the_largest_moments_within_atomic_spheres_μB": {"Ag": 0.55, "F": 0.17}}, "ground_state": {"method": "r²SCAN", "program": "dft", "energy_above_hull_meV_per_atom": 42, "band_gap_eV": 0.0, "magnetic_order": "antiferromagnetic", "kind_of_order_is_decided_in_this_method": false}, "notes_on_the_results": {"notes": ["The remaining notes are on the crystal's structure and ground state.", "The magnetic order is undecided, since the lowest states are too close to rank with confidence.", "In its magnetic order, a distortion strains the crystal by up to 0.9% and shifts atoms by up to 0.05 Å, which is averaged out in the structure that is given."]}, "run_times": {"this_property": ["HSE06 single point with band energies, 2 runs (24 atoms, 45 k-points, spin-polarised): 2.6 min (bands at 5 k-points) and 3.6 min (bands at 8 k-points) on 32 vCPUs (AMD EPYC).", "PBEsol+U single point (24 atoms, 12 k-points, spin-polarised): 34 s on 4 vCPUs (AMD EPYC).", "PBEsol+U search for the lowest filling of the orbitals (24 atoms, 12 k-points, spin-polarised, light settings): 6.5 min on 4 vCPUs (AMD EPYC).", "PBEsol+U single point (24 atoms, 12 k-points, spin-polarised): 23 s on 4 vCPUs (AMD EPYC).", "HSE06 single point with band energies (24 atoms, 45 k-points, bands at 8 k-points, spin-polarised): 8.6 min on 32 vCPUs (AMD EPYC).", "Together these used 8.4 vCPU-hours."]}}